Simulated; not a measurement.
{"formula": "In7Ga2Sn2", "space_group": "C2/m", "property": "electric field gradients and quadrupole couplings", "method": {"name": "r²SCAN", "program": "dft", "known_error": "In our tests on 74 crystals, 83 quadrupole couplings of various elements lay typically 10% from the measured ones, and within 25% four times in five, though small ones can be far off."}, "notes": ["The gradients are for atoms at rest. Vzz is the tensor's principal value of largest size. A coupling is the size of eQVzz/h, for the isotope's tabulated quadrupole moment Q (Stone, IAEA, INDC(NDS)-0833, 2021). A site's number counts its element's sites in the structure's order.", "Spin–orbit coupling is left out, which can move the gradients at and beside In and Sn. In our tests it moved some heavy elements' by next to nothing, and Bi's in Bi₂Se₃ by over half.", "The remaining notes are on the crystal's structure and ground state.", "r²SCAN puts grey tin, the reference for Sn, about 0.1 eV per atom too far below white tin, the metal (against the real difference in Mehl et al., arXiv:2010.07168). So a metal's formation energy can be about 0.1 eV too high for each Sn atom, as our fit to measured intermetallics also finds, with a wide scatter. That changes its energy above the hull only where elemental Sn is a competing phase."], "caution": "Some of these results are doubtful; see the notes after them.", "structure": {"cell": {"a": 7.037, "b": 9.039, "c": 8.983, "beta": 101.61}, "sites": [["In", "2a", 0, 0, 0], ["In", "4i", 0.2148, 0, 0.7302], ["In", "8j", 0.1016, 0.3218, 0.8553], ["Ga", "4i", 0.2128, 0, 0.3851], ["Sn", "4h", 0, 0.2619, 0.5]], "relaxed_in": "r²SCAN", "starting_structure": "a calculated one from the Alexandria database"}, "values": {"sites": {"In1": {"Vzz_1e21_V_per_m2": -5.74, "asymmetry": 0.08, "isotope": "115In", "quadrupole_coupling_size_MHz": 107, "highest_NQR_line_MHz": 17.9}, "In2": {"Vzz_1e21_V_per_m2": -4.18, "asymmetry": 0.01, "isotope": "115In", "quadrupole_coupling_size_MHz": 78.1, "highest_NQR_line_MHz": 13.0}, "In3": {"Vzz_1e21_V_per_m2": 2.53, "asymmetry": 0.58, "isotope": "115In", "quadrupole_coupling_size_MHz": 47.3, "highest_NQR_line_MHz": 7.67}, "Ga": {"Vzz_1e21_V_per_m2": 1.32, "asymmetry": 0.18, "Vzz_axis": "along c (towards a neighbouring In)", "isotope": "69Ga", "quadrupole_coupling_size_MHz": 5.46, "highest_NQR_line_MHz": 2.74}, "Sn": {"Vzz_1e21_V_per_m2": 5.5, "asymmetry": 0.04}}}, "ground_state": {"method": "r²SCAN", "program": "dft", "energy_above_hull_meV_per_atom": 80, "magnetic_order": "none"}, "notes_on_the_results": {"notes": ["At Ga, a coarser mesh of k-points changes the gradient by 14%.", "By Löwdin's projections, Ga's p orbital along the axis of Vzz holds 0.60 electrons, and the two across it 0.62 each on average. These counts move charge from anions to cations, so they compare only between sites with like neighbours, and to about 0.03 electron. In our tests an imbalance of under 0.2 electron followed the gradient poorly.", "At In1, In2, In3 and Sn, a coarser mesh of k-points may change the gradient by up to a quarter, or by 0.04 × 10²¹ V/m² where it is small."]}, "run_times": {"this_property": ["r²SCAN single point with electric field gradients, 2 runs (11 atoms): 12 s (336 k-points) and 23 s (768 k-points) on 16 vCPUs (AMD EPYC).", "r²SCAN single point (11 atoms, 360 k-points): 19 s on 16 vCPUs (AMD EPYC).", "Together these used 14 vCPU-minutes."]}}